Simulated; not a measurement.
{"formula": "Y3Mg3PdGa2", "space_group": "P-62m", "property": "vacancy", "of": {"defect": "Ga vacancy", "charge": 0}, "method": {"name": "r²SCAN supercell, relaxed in a fixed cell", "program": "dft", "known_error": "In 25 pure metals the vacancy's energy was 0.3 eV from the measured one on average and up to 1.1 eV off; no alloy or metallic compound was checked, and of magnetic compounds only two oxides, whose O vacancies were 0.3 and 0.9 eV too high."}, "notes": ["It is in a supercell of 54 atoms that repeats every 11.3 Å.", "In the compound the chemical potential of Ga is at most its element's, and wherever it is lower, the vacancy costs less by as much."], "structure": {"cell": {"a": 7.324, "c": 4.312}, "sites": [["Y", "3f", 0.4152, 0, 0], ["Mg", "3g", 0.7601, 0, 0.5], ["Pd", "1a", 0, 0, 0], ["Ga", "2d", "1/3", "2/3", 0.5]], "relaxed_in": "r²SCAN", "starting_structure": "a calculated one from the Open Quantum Materials Database"}, "values": {"formation_energy_with_its_atom_put_in_its_element_eV": 2.18, "the_same_with_no_atom_moved_eV": 2.25, "element_as": "α-Ga (space group Cmce)", "change_of_net_moment_muB": 0.0}, "ground_state": {"method": "r²SCAN", "program": "dft", "energy_above_hull_meV_per_atom": 0, "magnetic_order": "none"}, "notes_on_the_results": {"notes": ["Relaxing moves the nearest atoms: 3 Mg by 0.04 Å outwards; 6 Y by 0.04 Å outwards.", "A learned potential (PET-OMat) gave DFT its first guess, and found no other low minimum by pushing the atoms around this vacancy."]}, "run_times": {"this_property": ["The learned potential PET-OMat, relaxations of a supercell with a vacancy (53 atoms, 1 defect position): 19 s on 16 vCPUs (Intel Xeon).", "r²SCAN relaxation in a fixed cell, 2 runs (3×3×3 k-mesh): 39 s (53 atoms, 4 steps) and 55 s (54 atoms, 3 steps) on 16 vCPUs (Intel Xeon).", "r²SCAN single point, 4 runs (53 atoms): from 40 s (3×3×3 k-mesh) to 3.1 min (3×3×3 k-mesh, spin-polarised) on 16 vCPUs (Intel Xeon), summing to 8.2 min.", "r²SCAN single point, 2 runs (9 atoms): 26 s (162 k-points) and 67 s (750 k-points) on 4 vCPUs (Intel Xeon).", "Together these used 2.8 vCPU-hours.", "Its runs, timed or not, include those on the perfect crystal, but not any shared ones behind its element's energy."]}}